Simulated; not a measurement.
{"formula": "NaF", "space_group": "Fm-3m", "property": "relaxed structure and ground state", "method": {"name": "r²SCAN+rVV10", "program": "dft", "in_general": "The crystal is relaxed with density functional theory in a plane-wave PAW code, using r²SCAN+rVV10, with spin. That is r²SCAN, a meta-GGA functional, with the nonlocal rVV10 term for dispersion forces. DFT starts from a learned potential's guess (PET-MAD or PET-OMat) where that lies near the starting structure, and from the starting structure too where the guess goes far. A few collinear magnetic orders are tried wherever a moment survives, and the relaxation keeps the starting symmetry unless such an order lowers it. All this is at 0 K, for perfectly ordered crystals, without zero-point energy, spin–orbit coupling or a Hubbard U."}, "values": {"volume_Å3_per_atom": 11.94, "density_g_per_cm3": 2.92, "formation_energy_eV_per_atom": -2.981, "cohesive_energy_eV_per_atom": 3.99, "band_gap_eV": 7.29, "least_direct_gap_eV": 7.29, "magnetic_order": "none"}, "structure": {"cell": {"a": 4.571}, "sites": [["Na", "4a", 0, 0, 0], ["F", "4b", 0.5, 0.5, 0.5]], "relaxed_in": "r²SCAN+rVV10", "starting_structure": "a measured one from the Crystallography Open Database", "before_relaxation": {"space_group": "Fm-3m", "cell": {"a": 4.634}, "sites": [["Na", "4a", 0, 0, 0], ["F", "4b", 0.5, 0.5, 0.5]]}}, "measured": ["Measured at 303 K: a = 4.634 Å (Deshpande, Acta Crystallographica, 1961; COD 9007457). The relaxed volume is 4.0% smaller."], "notes_on_the_results": {"notes": ["Relaxed NaF: space group Fm-3m, 2 atoms in the primitive cell, 11.94 Å³ per atom, 2.92 g/cm³", "Neighbours: Na has 6 F at 2.29 Å [NaF₆ octahedron]. F has 6 Na at 2.29 Å. The shortest Na–Na distance is 3.23 Å.", "Formation energy: −2.981 eV per atom, from bcc Na (space group Im-3m) and F₂ molecules.", "Cohesive energy: 3.99 eV per atom, from free atoms. The elements' own are Na 1.13, F 0.89.", "Magnetism: no moments survive from a start with parallel spins.", "Band gap (r²SCAN+rVV10): 7.29 eV, direct, at Γ."]}, "run_times": {"this_calculation": ["r²SCAN+rVV10 single point, 2 runs (2 atoms): 1 s (12×12×12 k-mesh) and 2 s (7×7×7 k-mesh, spin-polarised) on 4 vCPUs (Intel Xeon).", "r²SCAN+rVV10 relaxation (2 atoms, 7×7×7 k-mesh, 6 steps): 3 s on 4 vCPUs (Intel Xeon).", "r²SCAN+rVV10 single point with band energies, 2 runs (2 atoms, 7×7×7 k-mesh): 1 s (bands at 2 k-points) and 3 s (bands at 96 k-points) on 4 vCPUs (Intel Xeon).", "Together these used 40 vCPU-seconds."]}}